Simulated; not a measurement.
{"formula": "Y3Zr3CuTe2", "space_group": "P-62m", "property": "magnetic moments under pressure", "method": {"name": "r²SCAN, from cells of slightly less and more volume with the shape and atoms relaxed, at 0 K", "program": "dft", "known_error": "In our tests of r²SCAN on three strongly magnetic metals, the net moment's fall with pressure was within 12% of the measured one in two of them, but three times too small in YFe₂, and in 29 crystals whose d ln m/d ln V was 1 or more, another meta-GGA found no magnetic order in half, and typically differed by a factor of two in the rest."}, "notes": ["The values leave out spin–orbit coupling."], "caution": "The crystal's structure or ground state is in some doubt; see the notes after the results.", "values": {"log_moment_slope_with_log_volume": 4.46, "hydrostatic_bulk_modulus_GPa": 78.6}, "structure": {"cell": {"a": 7.935, "c": 4.037}, "sites": [["Y", "3f", 0.3983, 0, 0], ["Zr", "3g", 0.7725, 0, 0.5], ["Cu", "1a", 0, 0, 0], ["Te", "2d", "1/3", "2/3", 0.5]], "relaxed_in": "r²SCAN", "starting_structure": "a calculated one from the Open Quantum Materials Database"}, "ground_state": {"method": "r²SCAN", "program": "dft", "energy_above_hull_meV_per_atom": 66, "magnetic_order": "ferromagnetic", "kind_of_order_is_decided_in_this_method": false}, "notes_on_the_results": {"notes": ["With 2% less and more volume (steps of 0.02 in ln V), and the shape and atoms relaxed, in the same magnetic order, the pressure changes by +1.64 and −1.51 GPa, which is a bulk modulus of 78.6 GPa. Each 1% of volume changes a by 0.30% and c by 0.41%.", "The integral of the spin density's size, which is 0.09 μB per atom, changes by −10.92% when squeezed and by +6.91% when stretched, so d ln m/d ln V is 4.46. The net moment changes by −0.082 and +0.048 μB per formula unit.", "The remaining notes are on the crystal's structure and ground state.", "The magnetic order is undecided, since the lowest states are too close to rank with confidence. DFT often gives a metal weak moments that the real one lacks, so this one's may not be real."]}, "run_times": {"this_property": ["r²SCAN relaxation in a fixed cell, 5 runs (9 atoms, 588 k-points, spin-polarised): from 42 s (2 steps) to 72 s (1 step) on 16 vCPUs (Intel Xeon), summing to 4.7 min."]}}